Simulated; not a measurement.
{"material": "amorphous SiO₂/largely crystalline HfO₂ with an oxide layer of 75% Ba and 25% Ti", "family": "dipole layers between amorphous silica and largely crystalline hafnia", "design": {"dopant": "Ba", "codopant": "Ti", "share": 25}, "added_cations_1e14_per_cm2": {"Ba": 5.44, "Ti": 1.81}, "method": "Learned potentials made this structure. NEP89 quenched the two films, and PET-MAD relaxed them, and then, with every mass set to 25 u, melted the middle of the stack at 5000 K, held it at 3200 K for 4.5 ps, cooled it to 1400 K in 9 ps and then to 100 K, and relaxed it. r²SCAN at 500 eV (PAW, Γ point, dipole correction) then relaxed it for up to 12 steps, towards 0.12 eV/Å. Atoms tagged 0 stayed where the potentials put them, and those tagged 2 moved as one body. The undoped stacks' and crystalline oxides' values were calculated beforehand in the DFT code, with the same PAW files. A threshold shift is the vacuum step of a blank, which is the same stack with a layer of HfO₂, less this stack's.", "check_against_measurements": "This method missed its check: for six elements, differences between mean shifts were 0.32 V off, where 0.25 was allowed and predicting no change gives 0.44. That supports a large change's direction, and not its size. The other quantities are unchecked. No measured shift was compared for Ba. Measured with Ti alone, in other stacks: about +0.25 V for 1 nm of its oxide (Maeng et al., Applied Physics Letters 96, 082905, 2010).", "limits": "There is no silicon channel, gate metal or fixed charge, and the layer was put at the interface by hand. The potentials have no explicit long-range electrostatics. PET-MAD's energies favour large dipoles more than r²SCAN's do, so it probably exaggerates differences between layers. The slab's free faces can set its gap. The melt's height is fixed by an assumed volume for each oxide, which the added thickness mostly repeats.", "note": "This is one small glass. Its step scatters from glass to glass by 0.6 to 1.2 V, depending on the layer, so only the mean of many is a prediction. A state's shares are as the DFT code divides it among the atoms, and another division would give other shares.", "zero_of_the_shifts": "The blank only adds HfO₂ to HfO₂, which should shift nothing, yet its vacuum step lies 0.26 ± 0.05 V from that of the stack with no layer, for an unknown cause. So the zero of these shifts is unsure by about that much, and those from the blank were mostly more negative than the measured ones.", "threshold_shift_of_all_cells_V": {"mean": -1.033, "standard_error": 0.081, "cells": 127, "mean_from_the_stack_with_no_layer": -0.768}, "r2SCAN": {"vacuum_step_hafnia_less_silica_eV": -0.649, "slab_gap_eV": 3.648, "highest_filled_state_shares": {"O": 0.93, "Si": 0.01, "Hf": 0.03, "Ba": 0.03, "Ti": 0.0}, "lowest_empty_state_shares": {"O": 0.23, "Si": 0.01, "Hf": 0.02, "Ba": 0.0, "Ti": 0.73}, "threshold_shift_V": -0.895, "largest_force_left_eV_per_angstrom": 0.091, "dopants": {"Ba": {"effective_coordination_number": 6.33, "oxygen_bond_angstrom": 2.751, "share_of_its_oxygens_on_Si": 0.7, "share_of_its_oxygens_on_Hf": 0.33}, "Ti": {"effective_coordination_number": 3.95, "oxygen_bond_angstrom": 1.83, "share_of_its_oxygens_on_Si": 0.5, "share_of_its_oxygens_on_Hf": 0.5}}, "Si_O_Si_bridges": 41, "oxygens_on_one_Si": 15, "O_O_bonds": 0}, "structure_from_the_learned_potentials": {"cell_angstrom": [10.5, 10.5, 29.0], "elements": "O Si Si Si O O O Si O O O O O O O Si O O Si Si O O Si O O Si O O Si O Si O Si O Si O O O Si O O O O O Si Si O O O Si O O O O Si O O Si O O O O O Si O Si O Si Si Si O O O O O Hf O Hf O O Hf Hf Hf Hf Hf O O O Hf O O O O Hf O Hf O O O O O O O O O O O O O Hf O Hf Hf O Hf Hf O O O O Hf Hf O O O Hf O O Hf O Hf Hf Hf O O O Hf O O O O Hf O O O O O O Ba Ba O O Ba Ba Ba Ba Ti O Ti O O O", "tags": "111010100110101011000100100011101000011111101111011010101000010100111010111121111111212121222221221212221222122122211111211122211122221122122121111111111111111111", "positions_angstrom": [[1.514, 4.76, 14.431], [7.233, 9.78, 10.17], [1.334, 6.159, 13.559], [6.634, 8.382, 7.294], [5.463, 1.512, 12.645], [3.826, 2.789, 8.609], [7.974, 1.784, 11.838], [9.465, 2.589, 8.062], [0.504, 2.255, 7.598], [2.13, 5.716, 12.116], [1.166, 5.493, 9.583], [0.215, 10.23, 7.555], [6.91, 8.889, 11.531], [9.564, 5.928, 5.874], [6.316, 0.621, 10.238], [0.152, 10.073, 5.92], [8.399, 5.071, 13.346], [6.141, 4.615, 15.059], [8.408, 1.641, 5.625], [4.251, 2.934, 7.069], [5.741, 6.997, 7.296], [5.051, 6.197, 16.74], [5.97, 5.375, 7.217], [7.142, 5.053, 6.153], [7.976, 5.147, 10.894], [5.689, 0.572, 5.887], [8.088, 7.968, 6.751], [10.138, 7.206, 8.185], [9.223, 1.262, 10.905], [10.302, 6.466, 13.152], [6.49, 4.837, 10.32], [8.391, 1.663, 7.26], [2.938, 2.251, 9.877], [6.766, 9.087, 8.736], [2.854, 0.858, 5.933], [1.548, 0.157, 5.261], [4.211, 0.313, 5.217], [1.622, 1.277, 9.663], [0.385, 6.957, 9.597], [8.268, 6.354, 16.323], [5.324, 5.755, 10.929], [2.949, 1.838, 13.326], [3.835, 1.344, 10.823], [4.683, 4.481, 6.77], [9.271, 5.57, 11.923], [2.051, 4.333, 15.963], [1.944, 7.488, 14.196], [9.333, 2.279, 9.634], [3.076, 2.492, 6.008], [3.873, 0.91, 12.425], [10.433, 4.35, 11.661], [6.43, 4.784, 8.653], [1.49, 8.062, 9.954], [9.149, 4.119, 7.665], [5.122, 4.627, 16.367], [2.651, 0.53, 7.543], [1.412, 2.91, 16.301], [9.586, 7.378, 6.651], [9.504, 0.503, 5.226], [8.792, 3.213, 5.226], [6.974, 1.133, 5.036], [6.065, 3.287, 10.805], [6.045, 9.573, 6.381], [6.422, 1.813, 11.355], [5.433, 1.809, 6.924], [8.686, 4.574, 6.171], [8.786, 10.267, 10.254], [7.337, 8.827, 13.193], [1.365, 4.736, 10.99], [1.196, 0.878, 8.177], [10.472, 1.068, 11.83], [10.424, 8.464, 5.754], [8.444, 2.628, 20.398], [3.064, 2.487, 18.271], [1.448, 2.509, 20.398], [8.273, 6.554, 18.446], [10.21, 1.26, 22.148], [3.012, 3.683, 19.856], [4.943, 7.989, 20.324], [8.806, 4.685, 18.904], [4.86, 1.506, 18.112], [10.203, 3.468, 19.795], [10.282, 9.122, 19.67], [6.762, 9.241, 19.878], [6.71, 5.039, 23.537], [1.155, 4.889, 19.653], [4.961, 8.991, 23.901], [4.954, 2.819, 20.178], [4.961, 7.623, 22.431], [3.53, 5.508, 19.224], [3.206, 3.788, 21.951], [6.71, 6.507, 22.142], [10.213, 3.788, 21.954], [10.209, 5.037, 23.54], [3.208, 1.259, 22.146], [8.655, 0.931, 17.846], [4.957, 3.742, 23.902], [1.462, 8.988, 23.903], [6.688, 7.961, 18.33], [10.209, 6.507, 22.147], [5.136, 10.465, 19.562], [1.462, 3.741, 23.914], [1.459, 0.93, 23.964], [8.46, 0.934, 23.962], [3.32, 0.049, 17.845], [8.456, 6.186, 23.961], [6.717, 3.786, 21.954], [4.961, 0.932, 23.956], [6.512, 5.572, 19.3], [4.96, 2.373, 22.43], [6.717, 9.036, 21.948], [1.488, 1.04, 17.548], [1.459, 7.622, 22.428], [1.459, 6.184, 23.961], [8.46, 7.624, 22.429], [1.68, 6.521, 18.671], [6.931, 1.829, 18.494], [10.245, 7.409, 18.339], [10.251, 2.144, 18.27], [1.489, 7.86, 20.275], [10.21, 10.284, 23.534], [3.235, 9.402, 19.661], [1.46, 10.341, 19.619], [3.68, 4.194, 15.713], [3.212, 6.508, 22.146], [6.712, 10.288, 23.533], [10.212, 9.037, 21.947], [8.478, 10.282, 19.641], [6.818, 3.584, 19.613], [8.462, 7.756, 20.239], [1.459, 2.375, 22.438], [8.462, 2.377, 22.435], [3.209, 10.284, 23.533], [8.465, 3.742, 23.912], [10.266, 10.1, 17.811], [1.692, 5.596, 16.895], [3.209, 5.037, 23.538], [6.714, 1.259, 22.143], [5.502, 3.659, 17.605], [4.962, 6.184, 23.964], [8.463, 8.991, 23.904], [4.998, 6.765, 18.65], [3.209, 9.036, 21.946], [3.212, 7.926, 18.249], [7.624, 9.906, 16.817], [5.368, 0.961, 16.235], [3.661, 9.824, 12.553], [1.38, 0.165, 15.798], [3.641, 9.383, 15.304], [4.312, 4.081, 12.988], [6.427, 9.851, 14.086], [8.37, 1.59, 15.826], [0.552, 9.113, 12.075], [4.059, 7.926, 10.692], [0.207, 2.174, 14.113], [10.128, 8.492, 15.751], [6.971, 0.435, 15.528], [2.406, 3.523, 10.758], [7.495, 5.861, 14.695], [6.912, 7.333, 13.771], [9.782, 6.829, 10.819], [8.872, 9.15, 13.478]]}, "structure_after_r2SCAN": {"cell_angstrom": [10.5, 10.5, 29.0], "elements": "O Si Si Si O O O Si O O O O O O O Si O O Si Si O O Si O O Si O O Si O Si O Si O Si O O O Si O O O O O Si Si O O O Si O O O O Si O O Si O O O O O Si O Si O Si Si Si O O O O O Hf O Hf O O Hf Hf Hf Hf Hf O O O Hf O O O O Hf O Hf O O O O O O O O O O O O O Hf O Hf Hf O Hf Hf O O O O Hf Hf O O O Hf O O Hf O Hf Hf Hf O O O Hf O O O O Hf O O O O O O Ba Ba O O Ba Ba Ba Ba Ti O Ti O O O", "tags": "111010100110101011000100100011101000011111101111011010101000010100111010111121111111212121222221221212221222122122211111211122211122221122122121111111111111111111", "positions_angstrom": [[1.633, 4.78, 14.14], [7.246, 9.821, 10.114], [1.415, 6.218, 13.368], [6.634, 8.382, 7.294], [5.488, 1.511, 12.603], [3.826, 2.789, 8.609], [8.011, 1.748, 11.851], [9.465, 2.589, 8.062], [0.504, 2.255, 7.598], [2.182, 5.83, 11.908], [1.254, 5.546, 9.438], [0.215, 10.23, 7.555], [6.869, 8.893, 11.41], [9.564, 5.928, 5.874], [6.37, 0.689, 10.176], [0.152, 10.073, 5.92], [8.554, 4.984, 13.228], [6.212, 4.57, 14.799], [8.408, 1.641, 5.625], [4.251, 2.934, 7.069], [5.741, 6.997, 7.296], [5.113, 6.29, 16.351], [5.97, 5.375, 7.217], [7.142, 5.053, 6.153], [8.038, 5.254, 10.812], [5.689, 0.572, 5.887], [8.088, 7.968, 6.751], [10.138, 7.206, 8.185], [9.229, 1.246, 10.867], [10.359, 6.509, 13.067], [6.548, 4.88, 10.304], [8.391, 1.663, 7.26], [2.944, 2.242, 9.856], [6.766, 9.087, 8.736], [2.854, 0.858, 5.933], [1.548, 0.157, 5.261], [4.211, 0.313, 5.217], [1.635, 1.256, 9.662], [0.475, 7.009, 9.534], [8.325, 6.401, 16.046], [5.377, 5.786, 10.912], [2.939, 1.888, 13.185], [3.898, 1.354, 10.754], [4.683, 4.481, 6.77], [9.359, 5.607, 11.826], [2.106, 4.367, 15.684], [2.045, 7.533, 13.998], [9.31, 2.3, 9.629], [3.076, 2.492, 6.008], [3.892, 0.934, 12.359], [10.506, 4.393, 11.519], [6.43, 4.784, 8.653], [1.559, 8.14, 9.852], [9.149, 4.119, 7.665], [5.18, 4.698, 16.074], [2.651, 0.53, 7.543], [1.434, 2.96, 15.992], [9.586, 7.378, 6.651], [9.504, 0.503, 5.226], [8.792, 3.213, 5.226], [6.974, 1.133, 5.036], [6.168, 3.332, 10.82], [6.045, 9.573, 6.381], [6.468, 1.836, 11.338], [5.433, 1.809, 6.924], [8.686, 4.574, 6.171], [8.804, 10.275, 10.192], [7.35, 8.791, 13.028], [1.427, 4.79, 10.843], [1.196, 0.878, 8.177], [10.512, 1.075, 11.743], [10.424, 8.464, 5.754], [8.491, 2.707, 20.007], [3.107, 2.593, 17.89], [1.483, 2.599, 20.002], [8.313, 6.631, 18.135], [10.246, 1.37, 21.754], [3.044, 3.777, 19.474], [4.972, 8.084, 19.929], [8.816, 4.754, 18.536], [4.893, 1.614, 17.774], [10.24, 3.561, 19.414], [10.309, 9.218, 19.297], [6.798, 9.343, 19.483], [6.746, 5.148, 23.142], [1.194, 4.989, 19.298], [4.997, 9.1, 23.507], [4.978, 2.903, 19.814], [4.997, 7.732, 22.036], [3.569, 5.603, 18.842], [3.241, 3.898, 21.556], [6.746, 6.616, 21.748], [10.249, 3.898, 21.559], [10.245, 5.147, 23.145], [3.244, 1.369, 21.751], [8.67, 1.054, 17.524], [4.993, 3.851, 23.507], [1.498, 9.097, 23.508], [6.733, 8.03, 17.955], [10.245, 6.617, 21.752], [5.176, 10.552, 19.199], [1.498, 3.85, 23.519], [1.495, 1.04, 23.569], [8.496, 1.044, 23.568], [3.364, 0.144, 17.498], [8.492, 6.295, 23.566], [6.753, 3.896, 21.559], [4.997, 1.042, 23.561], [6.549, 5.682, 18.976], [4.996, 2.482, 22.035], [6.753, 9.146, 21.553], [1.512, 1.107, 17.183], [1.495, 7.732, 22.034], [1.494, 6.294, 23.566], [8.496, 7.734, 22.034], [1.727, 6.608, 18.319], [6.948, 1.934, 18.152], [10.29, 7.498, 17.991], [10.282, 2.246, 17.892], [1.55, 7.967, 19.891], [10.246, 10.394, 23.139], [3.273, 9.484, 19.285], [1.492, 10.426, 19.228], [3.733, 4.229, 15.48], [3.247, 6.618, 21.752], [6.748, 10.397, 23.138], [10.248, 9.146, 21.552], [8.512, 10.378, 19.308], [6.856, 3.691, 19.267], [8.501, 7.854, 19.868], [1.495, 2.485, 22.043], [8.498, 2.486, 22.041], [3.245, 10.393, 23.138], [8.501, 3.852, 23.518], [10.255, 10.198, 17.46], [1.704, 5.652, 16.561], [3.245, 5.146, 23.143], [6.749, 1.368, 21.748], [5.555, 3.787, 17.347], [4.997, 6.294, 23.569], [8.499, 9.1, 23.509], [5.046, 6.847, 18.278], [3.245, 9.145, 21.551], [3.261, 8.016, 17.847], [7.537, 10.051, 16.596], [5.374, 1.14, 15.873], [3.668, 9.848, 12.457], [1.398, 0.19, 15.471], [3.708, 9.34, 15.148], [4.308, 4.104, 12.83], [6.404, 9.75, 13.942], [8.41, 1.637, 15.5], [0.708, 9.201, 12.017], [4.112, 7.948, 10.617], [0.066, 2.383, 13.885], [10.163, 8.554, 15.455], [6.957, 0.521, 15.228], [2.43, 3.543, 10.687], [7.564, 5.828, 14.477], [6.981, 7.254, 13.497], [9.895, 6.865, 10.758], [8.876, 9.171, 13.256]]}, "run_times": ["melt and quench of 2 cells with the learned potential PET-MAD, 64 runs (162 atoms): 2,388 to 5,431 s each on 4 vCPUs (AMD EPYC, Intel Xeon).", "r²SCAN relaxation, 127 runs (162 atoms): 102 to 823 s each on 16 vCPUs (AMD EPYC, Intel Xeon).", "HSE06 single point, 4 runs (162 atoms): 502 to 1,070 s each on 16 vCPUs (AMD EPYC, Intel Xeon)."]}